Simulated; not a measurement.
{"subject": "Segregation of N to the coincidence interface of Cu(111) with Ru(0001)", "series": ["Guests at the coincidence interface of Cu(111) with Ru(0001), in which the guest changes", "N at the interfaces of Cu (fcc), in which the other material or the faces that meet changes"], "method": "Plane-wave PAW r²SCAN, at a cutoff of 510 eV, with no spin–orbit coupling, zero-point energy or entropy. The periodic cell has 139 sites and one guest for every 0.72 nm² of the interface, 9.1 Å from its images. Its size is fixed, and its second interface, whose atoms are held, is 14.7 Å away across the Cu. The learned potential PET-MAD proposed forms at the interface from 68 starts. r²SCAN relaxed 7 of those forms, mostly the likeliest to be lowest. The perfect crystal, in a cell of 108 sites, was searched likewise. The starts had the guest both on sites and in holes, and an atom that it replaces goes to the perfect crystal. A guest beside a vacancy wasn't tried, and a large one may lie lower there. Nor was it tried on the sites of the Ru or inside that, where it may lie lower. Relaxations ran to 0.015 eV/Å, looser than the program's default, on 6 k-points with a Gaussian smearing of 0.25 eV. Each energy is a single point on 35 k-points, at a smearing of 0.15 eV, with a search for lower electronic states, extrapolated to no smearing. In those the program solves a few k-points and interpolates to the rest, which isn't its default, and the search's trials take a coarser mesh. The other cells' meshes are about as dense. The other methods are such single points on r²SCAN's lowest structures, scaled to their own volume of Cu: PBEsol (480 eV, lengths × 0.9964) and RPBE (480 eV, lengths × 1.0269). Neighbours are an element's atoms up to 1.25 times as far as its nearest. A segregation energy is a form's energy less that of the guest's lowest form in the perfect crystal, so a negative one means that the interface binds it. Whether the guest would dissolve or precipitate isn't tested.", "known_errors": "In our tests on 6 cases at interfaces, twice the area moved the lowest segregation energy by 0.04 eV on average (8% of the mean size, and at most 0.11 eV), and the change in the work of separation by 0.07 eV on average (8% of the mean size, and at most 0.18 eV). Harder searches on other potentials found a form over 0.05 eV lower, in the bulk or at the interface, in none of 20 random cases, and on the faces in 4 of 20. None of those tests had a compound wire or SiO2. ", "lab_check": "Too few measurements could be compared to pass or fail our segregation energies at interfaces. Against the only one, a loosely measured enthalpy at Al's interface with Al₂O₃, r²SCAN bound the guest too weakly, by 57% of the measured size.", "clean_interface": {"method": "r²SCAN", "surface_cells_of_wire_and_partner": [13, 12], "angle_between_their_shortest_lattice_vectors_deg": 16.1, "wire_strain_percent": 0, "partner_principal_strains_percent": [-2.7, -2.7], "wire_thickness_A": 14.7, "partner_thickness_A": 8.7, "wire_atoms_in_a_full_layer": 13, "wire_atoms_added_at_the_interface": 0, "wires_outer_layers": [{"atoms": 13, "spacing_from_the_partners_first_layer_A": 2.29}], "pairs_across_the_interface": {"Cu-Ru": {"shortest_A": 2.47, "within_3.34_A": {"pairs_per_nm2": 58.4, "mean_A": 2.85}}}, "work_of_separation_J_m2": 3.27, "work_of_parting_one_layer_within_the_wire_J_m2": 3.22, "found_by": "learned potentials' searches over translations and the number of the wire's atoms, with the lowest forms relaxed in r²SCAN. The orientation and termination were chosen, and the interface was kept sharp."}, "in_the_perfect_crystal": [{"form": "interstitial", "r²SCAN": {"nearest_site_of_the_clean_cell_A": 1.79, "guest_to_neighbours_A": {"Cu": [1.91, 1.91, 1.91, 1.91, 1.91, 1.91]}, "guest_Voronoi_volume_A3": 7.0, "largest_move_of_the_host_A": 0.13, "guest_Bader_charge_e": -1.26}}, {"form": "off its site, with one Cu site left empty 1.6 Å away", "r²SCAN": {"site_without_the_guest": {"neighbours": "12 Cu at a mean 2.53 Å", "Voronoi_volume_A3": 11.4}, "guest_off_that_site_A": 1.63, "guest_to_neighbours_A": {"Cu": [1.88, 1.89, 1.89, 1.89, 1.98]}, "guest_Voronoi_volume_A3": 9.6, "largest_move_of_the_host_A": 0.1, "guest_Bader_charge_e": -1.16, "above_the_lowest_eV": 0.8}}], "at_the_interface": [{"form": "interstitial, on the plane", "such_places_per_nm2": 4.17, "r²SCAN": {"nearest_site_of_the_clean_cell_A": 1.59, "guest_to_neighbours_A": {"Ru": [1.95, 1.97, 1.98], "Cu": [1.97, 2.03, 2.1]}, "guest_Voronoi_volume_A3": 8.4, "largest_move_of_the_host_A": 0.44, "guest_Bader_charge_e": -1.11, "segregation_energy_eV": -1.72}}, {"form": "interstitial, 0.2 Å from the plane", "such_places_per_nm2": 1.39, "r²SCAN": {"nearest_site_of_the_clean_cell_A": 1.8, "guest_to_neighbours_A": {"Cu": [1.97, 1.97, 1.97], "Ru": [2.01, 2.01, 2.01]}, "guest_Voronoi_volume_A3": 8.3, "largest_move_of_the_host_A": 0.18, "guest_Bader_charge_e": -1.13, "segregation_energy_eV": -1.32}}, {"form": "interstitial, on the plane", "such_places_per_nm2": 4.17, "r²SCAN": {"nearest_site_of_the_clean_cell_A": 1.62, "guest_to_neighbours_A": {"Cu": [1.9, 1.95], "Ru": [1.93, 1.94, 1.95]}, "guest_Voronoi_volume_A3": 8.3, "largest_move_of_the_host_A": 0.54, "guest_Bader_charge_e": -1.09, "segregation_energy_eV": -1.32}}, {"form": "interstitial, 0.1 Å from the plane", "such_places_per_nm2": 4.17, "r²SCAN": {"nearest_site_of_the_clean_cell_A": 1.61, "guest_to_neighbours_A": {"Cu": [1.92, 1.93, 2.13], "Ru": [1.96, 2.01, 2.04]}, "guest_Voronoi_volume_A3": 8.3, "largest_move_of_the_host_A": 0.54, "guest_Bader_charge_e": -1.13, "segregation_energy_eV": -1.07}}, {"form": "interstitial, 0.1 Å from the plane", "such_places_per_nm2": 1.39, "r²SCAN": {"nearest_site_of_the_clean_cell_A": 1.76, "guest_to_neighbours_A": {"Cu": [1.95, 1.95, 1.95], "Ru": [2.0, 2.0, 2.0]}, "guest_Voronoi_volume_A3": 7.8, "largest_move_of_the_host_A": 0.2, "guest_Bader_charge_e": -1.15, "segregation_energy_eV": -0.9}}, {"form": "in place of Cu, 0.2 Å from the plane", "such_places_per_nm2": 4.17, "r²SCAN": {"site_without_the_guest": {"neighbours": "9 Cu at a mean 2.53 Å and 3 Ru at a mean 2.80 Å", "Voronoi_volume_A3": 12.2}, "guest_off_that_site_A": 1.17, "guest_to_neighbours_A": {"Cu": [1.97, 1.99], "Ru": [1.98, 1.98, 2.04]}, "guest_Voronoi_volume_A3": 10.5, "largest_move_of_the_host_A": 0.47, "guest_Bader_charge_e": -1.05, "segregation_energy_eV": -0.76}}], "lowest_form": {"segregation_energy_eV": {"r²SCAN": -1.72, "PBEsol": -1.77, "RPBE": -1.75}, "agreement": "The methods agree on the sign. In r²SCAN, PBEsol and RPBE the interface binds the guest. They span 0.05 eV, or 3% of the largest."}, "cohesion": {"method": "The cell is parted between its two materials by 13 Å of vacuum, with a dipole correction, and relaxed. The change in the work of separation is the guest's energy on the faces less that in its lowest form at the interface (Rice and Wang's measure), so a positive one strengthens it and a negative one embrittles it. This is ideal brittle parting, with no plasticity, and it matters only as far as the guest gathers there. r²SCAN relaxed 4 of the potential's forms on the faces. The two materials stay joined at the cell's second interface.", "lab_check": "This sort missed its lab check, of the sign of a guest's effect on adhesion. With the guest in the lowest form that counted on either face, r²SCAN (in some cases r²SCAN+rVV10) had the right sign in 12 of 13 cases where it lowers a measured adhesion, and in 6 of 11 where it raises one (3 of 11 before we found values on oxides' faces unsound, and stopped counting them). With the guest kept on the wire's face those were 9 of 13 and 9 of 11. Most of the measurements are loose, and a bare face can be far more reactive than a real one.", "doubts": ["Some of these results are doubtful; see the notes after them."], "with_the_guest_on_the_face_of_the_wire": {"form": "added, 1.0 Å beyond the outermost plane of the face of Cu", "r²SCAN": {"guest_to_neighbours_A": {"Cu": [1.82, 1.82, 1.82]}, "largest_move_of_the_host_A": 0.15, "guest_Bader_charge_e": -0.98, "change_in_work_function_eV": 0.26, "segregation_energy_eV": -0.67}, "change_in_work_of_separation_eV_per_guest": {"r²SCAN": 1.05, "PBEsol": 1.06, "RPBE": 1.06}, "at_this_coverage": {"r²SCAN": {"J_m2": 0.23, "percent_of_the_clean_work": 7.1}}, "agreement": "The methods agree on the sign. In r²SCAN, PBEsol and RPBE it raises the work of this parting, which isn't the easiest. They span 0.01 eV, or 1% of the largest."}, "with_the_guest_on_the_face_of_the_other_material": {"form": "added, 1.1 Å beyond the outermost plane of the face of Ru", "r²SCAN": {"guest_to_neighbours_A": {"Ru": [1.91, 1.91, 1.91]}, "largest_move_of_the_host_A": 0.11, "guest_Bader_charge_e": -0.9, "change_in_work_function_eV": 0.1, "segregation_energy_eV": -2.95}, "change_in_work_of_separation_eV_per_guest": {"r²SCAN": -1.23, "PBEsol": -1.26, "RPBE": -1.29}, "at_this_coverage": {"r²SCAN": {"J_m2": -0.27, "percent_of_the_clean_work": -8.4}}, "agreement": "The methods agree on the sign. In r²SCAN, PBEsol and RPBE it lowers the work of separation of the interface. They span 0.06 eV, or 5% of the largest."}, "notes_on_the_results": {"doubts": ["The clean Cu parts more easily within itself, so this isn't where the joint would break, and its own atoms may also gain by staying on the other face."]}}, "structure": {"about": "The lowest form at the interface, relaxed in r²SCAN, in Å, from the guest outwards. The interface is normal to z.", "cell": [[8.849, 2.189, 0.0], [-6.32, 6.568, 0.0], [0.0, 0.0, 23.36]], "atoms": "N 0.00 0.00 0.00; Ru -1.07 1.12 1.18; Cu 0.03 -1.40 -1.38; Ru 1.57 0.32 1.15; Ru -0.44 -1.57 1.14; Cu 1.21 0.98 -1.30; Cu -1.43 0.81 -1.31; Cu 2.55 -1.27 -1.12; Cu -2.54 -1.46 -1.18; Ru 0.91 2.91 1.18; Cu -0.15 3.07 -1.12; Ru -2.99 -0.74 1.18; Ru 0.03 -0.05 3.32; Ru 2.15 -2.29 1.18; Cu 1.23 -0.55 -3.30; Cu -1.34 -0.60 -3.30; Cu -0.10 1.62 -3.27; Cu 1.27 -3.52 -1.10; Cu -1.23 -3.54 -1.12; Cu 3.74 0.86 -1.10; Cu 2.45 3.07 -1.08; Cu -3.88 0.76 -1.10; Ru -1.63 3.62 1.18; Cu -2.64 3.01 -1.10; Ru -3.55 1.81 1.17; Ru -2.50 0.69 3.27; Ru 3.40 2.15 1.16; Ru 1.92 1.77 3.28; Ru -0.61 2.52 3.30; Ru 4.01 -0.41 1.18; Ru -1.88 -1.86 3.26; Ru 0.65 -2.59 3.26; Ru 2.55 -0.78 3.29; Cu -0.07 -2.82 -3.27; Cu 2.50 1.64 -3.23; Cu -2.65 1.63 -3.23; Cu 2.43 -2.73 -3.18; Cu 3.75 -0.56 -3.19; Cu -2.59 -2.82 -3.21; Cu -3.84 -0.59 -3.20; Cu 1.18 3.76 -3.18; Cu 5.02 -1.36 -1.06; Cu -0.09 0.18 -5.32; Ru -3.13 3.25 3.31; Ru 1.28 4.34 3.31; Ru -1.03 1.04 5.44; Ru 4.44 1.05 3.31; Ru -0.40 -1.51 5.43; Ru 1.50 0.32 5.46; Cu 1.16 -2.01 -5.30; Cu 2.46 0.20 -5.29; Cu -1.36 -2.03 -5.31; Cu 1.18 2.36 -5.29; Cu -2.63 0.19 -5.29; Cu -1.37 2.38 -5.28; Ru -5.03 1.42 3.29; Ru -2.92 -0.78 5.45; Ru 0.87 2.86 5.47; Ru 5.08 -1.50 3.31; Cu -5.13 1.61 -3.17; Ru 2.13 -2.23 5.48; Cu 4.95 -2.77 -3.18; Ru -6.11 2.50 1.16; Cu 3.69 -2.00 -5.25; Ru 6.53 -1.12 1.17; Ru -3.56 1.77 5.44; Ru -1.66 3.59 5.46; Ru 3.40 2.14 5.44; Ru 4.03 -0.41 5.46; Cu -3.91 2.39 -5.26; Cu 4.98 0.18 -5.26; Cu -5.13 0.19 -5.27; Cu -0.12 -1.25 -7.36; Cu 1.16 0.94 -7.35; Cu -1.38 0.95 -7.35; Ru 0.03 -0.02 7.55; Cu 2.41 -1.25 -7.33; Cu -2.65 -1.24 -7.34; Cu -0.11 3.12 -7.33; Ru -0.63 2.48 7.56; Ru -2.53 0.66 7.55; Ru -1.84 -1.89 7.55; Ru 0.65 -2.57 7.56; Ru 2.58 -0.74 7.55; Ru 1.95 1.78 7.57; Cu 1.13 -3.44 -7.33; Cu -1.39 -3.45 -7.34; Cu 3.69 0.95 -7.33; Cu 2.41 3.13 -7.35; Cu -3.91 0.96 -7.33; Cu -2.65 3.14 -7.32; Cu 6.22 -2.03 -5.26; Ru -6.08 2.51 5.44; Ru 6.56 -1.14 5.44; Cu -6.43 2.34 -5.28; Ru 1.29 4.30 7.57; Ru -4.36 -1.16 7.56; Ru -3.18 3.23 7.55; Cu 4.94 -1.25 -7.31; Ru -5.05 1.42 7.57; Ru 5.11 -1.55 7.55; Cu 1.13 -0.50 -9.40; Cu -1.40 -0.48 -9.41; Cu -0.12 1.69 -9.40; Cu -0.16 -2.69 -9.40; Cu 2.40 1.71 -9.41; Cu -0.20 -1.22 9.81; Cu -2.66 1.71 -9.39; Cu 1.04 0.99 9.82; Cu -1.37 1.06 9.81; Cu 2.38 -2.68 -9.37; Cu 3.66 -0.48 -9.37; Cu -2.68 -2.67 -9.38; Cu -3.93 -0.46 -9.39; Cu 1.12 3.88 -9.41; Cu -2.77 -1.10 9.81; Cu 2.29 -1.27 9.94; Cu -0.12 3.35 9.85; Cu -1.47 -3.27 9.82; Cu 3.47 1.04 9.85; Cu 1.15 -3.45 9.85; Cu 2.35 3.23 9.79; Cu -3.91 1.03 9.82; Cu -2.58 3.24 9.94; Cu -5.20 1.71 -9.41; Cu 4.92 -2.68 -9.37; Cu 4.79 -1.04 9.94; Cu -0.15 0.25 -11.47; Cu 1.07 -1.96 -11.43; Cu 2.36 0.26 -11.44; Cu -1.45 -1.90 -11.46; Cu -1.37 2.46 -11.43; Cu -2.67 0.30 -11.47; Cu 1.12 2.45 -11.49; Cu 3.63 -1.91 -11.38; Cu -0.18 -4.11 -11.48; Cu -3.93 2.46 -11.44; Cu 4.88 0.33 -11.42; Cu -5.21 0.30 -11.48; Cu 6.15 -1.89 -11.43"}, "run_times": ["relaxations with the learned potential PET-MAD, which propose the guest's sites, 3 runs (108 to 139 atoms): 109 to 567 s each on 16 vCPUs (AMD EPYC).", "r²SCAN relaxation, 3 runs (108 to 109 atoms): 95 to 154 s each on 8 vCPUs (AMD EPYC).", "r²SCAN single point, with a search for lower electronic states, in the DFT code, 3 runs (108 to 140 atoms): 36 to 99 s each on one H200.", "r²SCAN single point, with a search for lower electronic states, in the DFT code, 8 runs (108 to 140 atoms): 411 to 1,700 s each on 16 vCPUs (AMD EPYC, Intel Xeon).", "PBEsol stresses of the perfect crystal, for its lattice, in the DFT code (1 atoms): 4 s on 16 vCPUs (AMD EPYC).", "PBEsol single point, with a search for lower electronic states, in the DFT code, 7 runs (108 to 140 atoms): 22 to 40 s each on one H200.", "RPBE stresses of the perfect crystal, for its lattice, in the DFT code (1 atoms): 5 s on 16 vCPUs (AMD EPYC).", "RPBE single point, with a search for lower electronic states, in the DFT code, 6 runs (109 to 140 atoms): 30 to 42 s each on one H200.", "RPBE single point, with a search for lower electronic states, in the DFT code (108 atoms): 30 s on one H100.", "r²SCAN relaxation, 7 runs (139 to 140 atoms): 14 to 18 s each on one H200.", "r²SCAN relaxation, 12 runs (139 to 140 atoms): 159 to 550 s each on 16 vCPUs (AMD EPYC, Intel Xeon).", "r²SCAN single point, with a search for lower electronic states, in the DFT code, 2 runs (139 atoms): 73 to 113 s each on one H100."]}